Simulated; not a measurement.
{"formula": "Na6PuO6", "space_group": "R-3", "property": "magnetic ground state among collinear orders", "method": {"name": "r²SCAN+U (U = 1 eV on Pu)", "program": "dft", "known_error": "Our tests don't give its error for the magnetic order of a compound of Np or Pu, and it can choose the wrong order, or give one to a crystal that really has none."}, "notes": ["The moments are spins alone, and a site's is that within a sphere whose radius is about 0.4 of its atom's shortest bond.", "The values with spin–orbit coupling rest on a further run, with no atom moved and the spins started along c. All the others leave it out. A small change in an actinide's spin doesn't show that the coupling matters little.", "The moments on plutonium are the spins alone, without the orbital moment, which opposes the spin and is usually as large or larger. The real moments on plutonium, and their order, may be quite different, or they may vanish."], "caution": "Some of these results are doubtful; see the notes after them.", "values": {"magnetic_order": "ferromagnetic", "kind_of_order_is_decided_in_this_method": false, "net_moment_μB_per_formula_unit": 2.0, "magnetisation_T": 0.13, "site_moments_μB": {"Pu": 2.2, "O": -0.09}, "with_spin_orbit": {"sizes_of_spin_moments_μB": {"Pu": 0.0}, "net_spin_moment_μB_per_formula_unit": 0.0}, "without_it_on_the_same_k_points": {"sizes_of_spin_moments_μB": {"Pu": 2.2}, "net_spin_moment_μB_per_formula_unit": 2.0}, "list_of_orders": [{"order": "spins opposed in half of the Pu–Pu pairs at 5.80 Å", "energy_meV_per_magnetic_atom": -0.3}, {"order": "spins opposed in 1/3 of the Pu–Pu pairs at 5.80 Å", "energy_meV_per_magnetic_atom": -0.3}, {"order": "spins opposed in 2/3 of the Pu–Pu pairs at 5.80 Å", "energy_meV_per_magnetic_atom": 0.0}, {"order": "parallel spins", "energy_meV_per_magnetic_atom": 0}, {"order": "spins opposed in all of the Pu–Pu pairs at 5.80 Å", "energy_meV_per_magnetic_atom": 0.4}]}, "structure": {"cell": {"a": 9.028, "c": 7.625}, "sites": [["Na", "18f", 0.0441, 0.261, 0.6695], ["Pu", "3a", 0, 0, 0], ["O", "18f", 0.0474, 0.207, 0.161]], "relaxed_in": "r²SCAN+U (U = 1 eV on Pu)", "starting_structure": "a guess, made by putting other elements into another crystal's structure, and relaxing or resizing it with learned potentials"}, "ground_state": {"method": "r²SCAN+U", "program": "dft", "energy_above_hull_meV_per_atom": 8}, "notes_on_the_results": {"notes": ["By their coarse meshes of k-points, the list's energies can be several meV off.", "The lowest orders that were compared lie within 1 meV per magnetic atom of each other, so in this method the crystal would order only below about 10 K, if at all, unless other pairs of spins couple more strongly.", "The magnetic order is undecided, since the lowest states are too close to rank with confidence. One of them has opposed spins and no net moment, and the values are for another.", "No state is clearly lower than this one, of those found from six collinear starts. The list's distances and energies, per Pu, are from rougher runs with fewer k-points, on the structure relaxed from parallel spins. With the full k-points, and relaxed only where that promised a gain, the best other state lies 0.4 meV per Pu lower. That is so slight that parallel spins are shown by convention. The gap depends on the order: in r²SCAN+U and on the same k-points, another state, with opposed spins and no net moment, has a gap that is 0.07 eV wider. The list leaves out the state without moments, which lies at +462.", "The electrons with a U may settle in several states, and this is the lowest that a search found in this cell.", "In a run with spin–orbit coupling, the spin density nearly cancels within each atom and over the cell, but it doesn't vanish. The magnetic orders were compared without the coupling, which can change which is lowest.", "A run with spin–orbit coupling can settle in several states, so it was started both afresh and from the saved density of a run without the coupling. A further start, from very small moments on Pu, ended 51 meV per Pu atom below the lower of those, which had a gap of 1.13 eV. So that further start gives the values with the coupling. In the state that is given, Pu's spin density nearly cancels within the atom, so its moment may exist only without the coupling. These starts can't rule out a still lower state. Each run that read the density was on the DFT code, and its time includes a repeat of the run that saved it."]}}